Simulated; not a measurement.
{"formula": "Hf2Ti4Ga3C3", "space_group": "C2/c", "property": "plasma frequency and Fermi velocity", "method": {"name": "r²SCAN", "program": "The DFT code and BoltzTraP2 26.3.1", "known_error": "In our tests on 28 metals, its plasma frequencies missed the measured ones by 13% in the median and were mostly too high, most of all in the magnets Fe and FeSn, at 1.7 and 2.6 times the measured."}, "notes": ["BoltzTraP2 interpolated the bands from 1214 irreducible k-points. The sums over the Fermi surface are at 300 K, without spin–orbit coupling. The plasma frequency is Drude's, unscreened. All electrons are taken to have one mean free path λ, which isn't calculated. Correlations that make electrons heavier are left out."], "structure": {"cell": {"a": 9.4, "b": 5.428, "c": 13.777, "beta": 103.09}, "sites": [["Hf", "8f", 0.0494, 0.0823, 0.9001], ["Ti", "8f", 0.1104, 0.4145, 0.0818], ["Ti", "8f", 0.2241, 0.4177, 0.4182], ["Ga", "4e", 0, 0.499, 0.25], ["Ga", "8f", 0.2087, 0.1251, 0.2501], ["C", "4c", 0.25, 0.25, 0], ["C", "8f", 0.0838, 0.2514, 0.5]], "relaxed_in": "r²SCAN", "starting_structure": "a calculated one from the Open Quantum Materials Database"}, "values": {"plasma_frequency_eV": 3.38, "rms_fermi_velocity_1e5_m_per_s": 4.1, "resistivity_times_mean_free_path_1e-16_ohm_m2": 18.4, "lowest_plasma_frequency_eV": 1.55, "highest_plasma_frequency_eV": 4.0, "resistivity_times_mean_free_path_along_best_axis_1e-16_ohm_m2": 13.5, "resistivity_times_mean_free_path_along_worst_axis_1e-16_ohm_m2": 69.8}, "ground_state": {"method": "r²SCAN", "program": "dft", "energy_above_hull_meV_per_atom": 0, "magnetic_order": "none"}, "notes_on_the_results": {"notes": ["The plasma frequency is 4.00 eV along b, 3.99 along a and 1.55 normal to the ab plane, with a root mean square of 3.38. On their own k-mesh, these sums have 0.37 states per eV and atom at the Fermi level.", "The resistivity times λ is 13.5 × 10⁻¹⁶ Ω m² along a, 13.5 along b and 69.8 normal to the ab plane, with a harmonic mean of 18.4."]}, "run_times": {"this_property": ["r²SCAN single point with band energies, 8 runs (24 atoms, 144 k-points): from 41 s (bands at 70 k-points) to 2.3 min (bands at 320 k-points) on 16 vCPUs, summing to 8.9 min.", "BoltzTraP2, band interpolation and Boltzmann transport, 4 runs (24 atoms): from 3 s (6 bands, 70 irreducible k-points) to 8 s (7 bands, 1,214 irreducible k-points) on 4 vCPUs (Intel Xeon), summing to 18 s.", "Together these used 2.4 vCPU-hours."]}}